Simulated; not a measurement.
{"formula": "BaSrAgAu", "space_group": "Amm2", "property": "orbital make-up of the electronic states", "method": {"name": "r²SCAN, with Löwdin's projections of the states", "program": "our DFT code", "known_error": "In our tests on 61 crystals, our DFT code and VASP agreed within 0.05 eV on a centre and 1 point on a share nine times in ten, but another choice of orbitals often changes a share by 10 to 60% of itself, and typically moves a centre by 0.1 eV, or by 0.3 for an early metal's d and 0.7 for a metal's p."}, "notes": ["Our DFT code projects the states on free atoms' orbitals, made orthogonal by Löwdin's method, and our own script averages over energy, so counts and shares are approximate.", "A shell's centre is the mean energy of the middle 80% of its filled states, over all its element's atoms, and its marks are the means around their 10% and 90% points. Its count includes its share of the bonds, so a formally empty shell has one too.", "Energies are from the Fermi level, and states are counted down to −12 eV, or −17 for Ba 5p. A shell may have gaps between its marks, so its centre is a mean and needn't be a level. Weight in a distant band can pull a mark far out, and the centre too.", "Densities of states are of both spins, and are converged to about 5%, except beside narrow peaks and in dips. Those at the Fermi level are averaged over about 0.1 eV, so beside a steep edge they take in its tail.", "The rest of the states lies in shells that aren't named, such as most elements' outer s, or in no orbital, as between the atoms. Most metals' empty p shells aren't projected on, so their neighbours' counts and shares take in part of that weight.", "The empty d shells of Ba and Sr are projected on for the shares, and not for the counts.", "The d shells of Ba and Sr are wide enough to take in part of the neighbours' states, so their weight at the Fermi level can be too high.", "These states are calculated without spin–orbit coupling, which would split Au 5d and Ba 5p."], "values": {"filled_shells": {"Ba 5p": {"electrons_per_atom": 6.0, "centre_eV": -14.27, "lower_mark_eV": -14.4, "upper_mark_eV": -14.2}, "Ag 4d": {"electrons_per_atom": 9.9, "centre_eV": -5.13, "lower_mark_eV": -5.6, "upper_mark_eV": -4.3}, "Au 5d": {"electrons_per_atom": 9.9, "centre_eV": -4.54, "lower_mark_eV": -5.4, "upper_mark_eV": -4.1}}, "states_at_the_fermi_level_per_eV_per_atom": 0.67, "mean_states_per_eV_per_atom_in_ranges_from_the_fermi_level": {"−1.5 to 0 eV": 0.33, "−0.3 to 0 eV": 0.57, "0 to 0.3 eV": 0.67, "0 to 1.5 eV": 0.93}, "shares_at_the_fermi_level_percent": {"Ba 5d": 36, "Sr 4d": 25, "Au 5d": 1, "Ag 4d": 1, "the rest": 36}, "states_at_the_fermi_level_per_eV_per_atom_of_its_element": {"Ba 5d": 0.97, "Sr 4d": 0.67, "Ag 4d": 0.029, "Au 5d": 0.038}}, "structure": {"cell": {"a": 4.831, "b": 4.491, "c": 12.062}, "sites": [["Ba", "2a", 0, 0, 0], ["Sr", "2b", 0.5, 0, 0.2767], ["Ag", "2b", 0.5, 0, 0.5752], ["Au", "2a", 0, 0, 0.7159]], "relaxed_in": "r²SCAN", "starting_structure": "a calculated one from the Alexandria database"}, "ground_state": {"method": "r²SCAN", "program": "our DFT code", "energy_above_hull_meV_per_atom": 15, "magnetic_order": "none"}, "notes_on_the_results": {"notes": ["Within 1.5 eV of the Fermi level the density of states, per eV and atom and averaged over about 0.1 eV, is highest (1.32) at +0.95 eV. Within 1.5 eV of the Fermi level it is lowest (0.036) at −1.45 eV."]}, "run_times": {"this_property": ["Our DFT code, r²SCAN single point with density of states, 2 runs (4 atoms, 648 k-points, 3,584-point k-mesh for the density of states): 33 to 35 s each on 16 vCPUs (AMD EPYC).", "Of these, the runs added for the analysis of the shells (methods run: r²SCAN) used 9.3 vCPU-minutes.", "Of these, the runs added for the analysis of the Fermi level (methods run: r²SCAN) used 8.8 vCPU-minutes.", "A calculation may also rest on runs that weren't added for it."]}}